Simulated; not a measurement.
{"formula": "Sc5Ni2Si", "space_group": "I4/mcm", "property": "plasma frequency and Fermi velocity", "method": {"name": "r²SCAN", "program": "The DFT code and BoltzTraP2 26.3.1", "known_error": "In our tests on 28 metals, its plasma frequencies missed the measured ones by 13% in the median and were mostly too high, most of all in the magnets Fe and FeSn, at 1.7 and 2.6 times the measured."}, "notes": ["BoltzTraP2 interpolated the bands from 180 irreducible k-points. The sums over the Fermi surface are at 300 K, without spin–orbit coupling. The plasma frequency is Drude's, unscreened. All electrons are taken to have one mean free path λ, which isn't calculated. Correlations that make electrons heavier are left out."], "structure": {"cell": {"a": 6.988, "c": 12.148}, "sites": [["Sc", "4c", 0, 0, 0], ["Sc", "16l", 0.1609, 0.6609, 0.144], ["Ni", "8h", 0.372, 0.872, 0], ["Si", "4a", 0, 0, 0.25]], "relaxed_in": "r²SCAN", "starting_structure": "a calculated one from the Alexandria database"}, "values": {"plasma_frequency_eV": 2.04, "rms_fermi_velocity_1e5_m_per_s": 1.75, "resistivity_times_mean_free_path_1e-16_ohm_m2": 22.9, "lowest_plasma_frequency_eV": 1.84, "highest_plasma_frequency_eV": 2.38, "resistivity_times_mean_free_path_along_best_axis_1e-16_ohm_m2": 18.8, "resistivity_times_mean_free_path_along_worst_axis_1e-16_ohm_m2": 25.7}, "ground_state": {"method": "r²SCAN", "program": "dft", "energy_above_hull_meV_per_atom": 36, "magnetic_order": "none"}, "notes_on_the_results": {"notes": ["The plasma frequency is 1.84 eV in the ab plane and 2.38 along c, with a root mean square of 2.04. On their own k-mesh, these sums have 0.96 states per eV and atom at the Fermi level.", "The resistivity times λ is 25.7 × 10⁻¹⁶ Ω m² in the ab plane and 18.8 along c, with a harmonic mean of 22.9."]}, "run_times": {"this_property": ["r²SCAN single point with band energies, 5 runs (16 atoms, 144 k-points): from 9 s (bands at 30 k-points) to 31 s (bands at 320 k-points) on 16 vCPUs (AMD EPYC), summing to 96 s.", "BoltzTraP2, band interpolation and Boltzmann transport, 3 runs (16 atoms, 10 bands): from 3 s (30 irreducible k-points) to 5 s (180 irreducible k-points) on 4 vCPUs (AMD EPYC), summing to 11 s.", "Together these used 26 vCPU-minutes."]}}